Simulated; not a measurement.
{"series": "on Si(100)-(2×1), with one H on each dimer atom: M(NMe₂)₄ binds at Si–H and loses NMe₂ as HNMe₂", "what_changes": "the central atom M", "about": "These values are gathered from the members' own records, and the series may have further members that aren't given here. A pair of members is compared in the methods that have both. The methods disagree on it if two put it in opposite orders, each by more than any stated margin, and it's otherwise too close to tell if one is within that margin. Signs are counted likewise. A percentage is null where the mean size is within the margin. Agreement between methods doesn't show that they're right.", "quantities": [{"quantity": "the largest rise on the whole way from the reactants to the products, any desorption included, in eV", "methods_and_checks": ["Plane-wave PAW DFT on slabs in VASP 6.6.1, with no zero-point terms. A learned potential proposed the structures, r²SCAN+rVV10 converged them, and any other method is a single point on those. This sort of step hasn't been checked against measurements. Where 17 of our saddles' energies from the gas were set against experiments, mostly for small molecules on silicon and metals, r²SCAN+rVV10 was off by 0.38 eV on average (70% of their mean size), and too low in 16. On the same structures the error was 0.30 eV (55%) in rev-vdW-DF2, 0.28 eV (51%) in RPBE. These checks, and any counts of repeated searches, are from calculations in our DFT code, another code. On our DFT code's structures for 81 cases, VASP's barriers and energies differed from that code's by a mean 0.016 eV in r²SCAN+rVV10 (1.4% of their mean size), by 0.009 eV or less in HSE06-D3(BJ) and RPBE (under 1%), and by 0.031 eV in rev-vdW-DF2 (3%). In the 38 quickest of 64 cases that were repeated whole, r²SCAN+rVV10's values differed by a median 0.013 eV (1%). But three of those searches ended with another path or site, and had values up to fourfold, or 1.5 eV, apart. RPBE has no dispersion term, so can put a state that dispersion binds, as it does a large adsorbed molecule, far too high. The methods' agreement is therefore also counted without it. A value “on a cluster” is a hybrid's on the slab, corrected to the named method on a cluster that is cut from it, and so isn't independent of that hybrid's."], "members": [{"member": "Ge", "r²SCAN+rVV10": 0.92, "HSE06-D3(BJ)": 0.86, "rev-vdW-DF2": 0.81, "RPBE": 1.96, "ωB97M-V on a cluster": 1.05}, {"member": "Si", "note": "Its own record lists a doubt. One of its bonds parts where no saddle was located, so its value may be too low.", "r²SCAN+rVV10": 1.86, "HSE06-D3(BJ)": 1.79, "rev-vdW-DF2": 1.69, "RPBE": 3.07, "ωB97M-V on a cluster": 1.94}], "agreement": {"margin": 0.03, "all methods but RPBE and ωB97M-V on a cluster": {"on_each_member's_sign": {"agree": 2, "disagree": 0}, "on_each_pair's_order": {"agree": 1, "disagree": 0}}, "all methods": {"on_each_member's_sign": {"agree": 2, "disagree": 0}, "on_each_pair's_order": {"agree": 1, "disagree": 0}}, "HSE06-D3(BJ) against r²SCAN+rVV10": {"on_each_member's_sign": {"agree": 2, "disagree": 0}, "on_each_pair's_order": {"agree": 1, "disagree": 0}, "mean_difference": -0.065, "mean_absolute_difference_as_percent_of_the_mean_size": 4.7, "mean_absolute_difference_in_changes_between_members_as_percent_of_their_mean_size": 1.1}, "rev-vdW-DF2 against r²SCAN+rVV10": {"on_each_member's_sign": {"agree": 2, "disagree": 0}, "on_each_pair's_order": {"agree": 1, "disagree": 0}, "mean_difference": -0.14, "mean_absolute_difference_as_percent_of_the_mean_size": 10.1, "mean_absolute_difference_in_changes_between_members_as_percent_of_their_mean_size": 6.4}, "RPBE against r²SCAN+rVV10": {"on_each_member's_sign": {"agree": 2, "disagree": 0}, "on_each_pair's_order": {"agree": 1, "disagree": 0}, "mean_difference": 1.12, "mean_absolute_difference_as_percent_of_the_mean_size": 80.9, "mean_absolute_difference_in_changes_between_members_as_percent_of_their_mean_size": 18.1}, "ωB97M-V on a cluster against r²SCAN+rVV10": {"on_each_member's_sign": {"agree": 2, "disagree": 0}, "on_each_pair's_order": {"agree": 1, "disagree": 0}, "mean_difference": 0.105, "mean_absolute_difference_as_percent_of_the_mean_size": 7.6, "mean_absolute_difference_in_changes_between_members_as_percent_of_their_mean_size": 5.3}}}, {"quantity": "the adsorption energy, in eV", "methods_and_checks": ["Plane-wave PAW DFT on slabs in VASP 6.6.1, with no zero-point terms. A learned potential proposed the structures, r²SCAN+rVV10 converged them, and any other method is a single point on those. This sort of step hasn't been checked against measurements. Where 17 of our saddles' energies from the gas were set against experiments, mostly for small molecules on silicon and metals, r²SCAN+rVV10 was off by 0.38 eV on average (70% of their mean size), and too low in 16. On the same structures the error was 0.30 eV (55%) in rev-vdW-DF2, 0.28 eV (51%) in RPBE. These checks, and any counts of repeated searches, are from calculations in our DFT code, another code. On our DFT code's structures for 81 cases, VASP's barriers and energies differed from that code's by a mean 0.016 eV in r²SCAN+rVV10 (1.4% of their mean size), by 0.009 eV or less in HSE06-D3(BJ) and RPBE (under 1%), and by 0.031 eV in rev-vdW-DF2 (3%). In the 38 quickest of 64 cases that were repeated whole, r²SCAN+rVV10's values differed by a median 0.013 eV (1%). But three of those searches ended with another path or site, and had values up to fourfold, or 1.5 eV, apart. RPBE has no dispersion term, so can put a state that dispersion binds, as it does a large adsorbed molecule, far too high. The methods' agreement is therefore also counted without it. A value “on a cluster” is a hybrid's on the slab, corrected to the named method on a cluster that is cut from it, and so isn't independent of that hybrid's."], "members": [{"member": "Ge", "r²SCAN+rVV10": -0.67, "HSE06-D3(BJ)": -0.76, "rev-vdW-DF2": -0.66, "RPBE": 0.56, "ωB97M-V on a cluster": -0.73}, {"member": "Si", "note": "Its own record lists a doubt.", "r²SCAN+rVV10": -0.61, "HSE06-D3(BJ)": -0.69, "rev-vdW-DF2": -0.61, "RPBE": 0.44, "ωB97M-V on a cluster": -0.67}], "agreement": {"margin": 0.03, "all methods but RPBE and ωB97M-V on a cluster": {"on_each_member's_sign": {"agree": 2, "disagree": 0}, "on_each_pair's_order": {"agree": 1, "disagree": 0}}, "all methods": {"on_each_member's_sign": {"agree": 0, "disagree": 2}, "on_each_pair's_order": {"agree": 0, "disagree": 1}}, "HSE06-D3(BJ) against r²SCAN+rVV10": {"on_each_member's_sign": {"agree": 2, "disagree": 0}, "on_each_pair's_order": {"agree": 1, "disagree": 0}, "mean_difference": -0.085, "mean_absolute_difference_as_percent_of_the_mean_size": 13.3, "mean_absolute_difference_in_changes_between_members_as_percent_of_their_mean_size": 16.7}, "rev-vdW-DF2 against r²SCAN+rVV10": {"on_each_member's_sign": {"agree": 2, "disagree": 0}, "on_each_pair's_order": {"agree": 1, "disagree": 0}, "mean_difference": 0.005, "mean_absolute_difference_as_percent_of_the_mean_size": 0.8, "mean_absolute_difference_in_changes_between_members_as_percent_of_their_mean_size": 16.7}, "RPBE against r²SCAN+rVV10": {"on_each_member's_sign": {"agree": 0, "disagree": 2}, "on_each_pair's_order": {"agree": 0, "disagree": 1}, "mean_difference": 1.14, "mean_absolute_difference_as_percent_of_the_mean_size": 178.1, "mean_absolute_difference_in_changes_between_members_as_percent_of_their_mean_size": 300.0}, "ωB97M-V on a cluster against r²SCAN+rVV10": {"on_each_member's_sign": {"agree": 2, "disagree": 0}, "on_each_pair's_order": {"agree": 1, "disagree": 0}, "mean_difference": -0.06, "mean_absolute_difference_as_percent_of_the_mean_size": 9.4, "mean_absolute_difference_in_changes_between_members_as_percent_of_their_mean_size": 0.0}}}, {"quantity": "the reaction energy, in eV", "methods_and_checks": ["Plane-wave PAW DFT on slabs in VASP 6.6.1, with no zero-point terms. A learned potential proposed the structures, r²SCAN+rVV10 converged them, and any other method is a single point on those. This sort of step hasn't been checked against measurements. Where 17 of our saddles' energies from the gas were set against experiments, mostly for small molecules on silicon and metals, r²SCAN+rVV10 was off by 0.38 eV on average (70% of their mean size), and too low in 16. On the same structures the error was 0.30 eV (55%) in rev-vdW-DF2, 0.28 eV (51%) in RPBE. These checks, and any counts of repeated searches, are from calculations in our DFT code, another code. On our DFT code's structures for 81 cases, VASP's barriers and energies differed from that code's by a mean 0.016 eV in r²SCAN+rVV10 (1.4% of their mean size), by 0.009 eV or less in HSE06-D3(BJ) and RPBE (under 1%), and by 0.031 eV in rev-vdW-DF2 (3%). In the 38 quickest of 64 cases that were repeated whole, r²SCAN+rVV10's values differed by a median 0.013 eV (1%). But three of those searches ended with another path or site, and had values up to fourfold, or 1.5 eV, apart. RPBE has no dispersion term, so can put a state that dispersion binds, as it does a large adsorbed molecule, far too high. The methods' agreement is therefore also counted without it. A value “on a cluster” is a hybrid's on the slab, corrected to the named method on a cluster that is cut from it, and so isn't independent of that hybrid's."], "members": [{"member": "Ge", "r²SCAN+rVV10": -0.74, "HSE06-D3(BJ)": -0.95, "rev-vdW-DF2": -0.81, "RPBE": 0.11, "ωB97M-V on a cluster": -0.75}, {"member": "Si", "note": "Its own record lists a doubt.", "r²SCAN+rVV10": 0.1, "HSE06-D3(BJ)": -0.16, "rev-vdW-DF2": -0.01, "RPBE": 0.92, "ωB97M-V on a cluster": 0.08}], "agreement": {"margin": 0.03, "all methods but RPBE and ωB97M-V on a cluster": {"on_each_member's_sign": {"agree": 1, "disagree": 1}, "on_each_pair's_order": {"agree": 1, "disagree": 0}}, "all methods": {"on_each_member's_sign": {"agree": 0, "disagree": 2}, "on_each_pair's_order": {"agree": 1, "disagree": 0}}, "HSE06-D3(BJ) against r²SCAN+rVV10": {"on_each_member's_sign": {"agree": 1, "disagree": 1}, "on_each_pair's_order": {"agree": 1, "disagree": 0}, "mean_difference": -0.235, "mean_absolute_difference_as_percent_of_the_mean_size": 56.0, "mean_absolute_difference_in_changes_between_members_as_percent_of_their_mean_size": 6.0}, "rev-vdW-DF2 against r²SCAN+rVV10": {"on_each_member's_sign": {"agree": 1, "disagree": 0, "too_close_to_tell": 1}, "on_each_pair's_order": {"agree": 1, "disagree": 0}, "mean_difference": -0.09, "mean_absolute_difference_as_percent_of_the_mean_size": 21.4, "mean_absolute_difference_in_changes_between_members_as_percent_of_their_mean_size": 4.8}, "RPBE against r²SCAN+rVV10": {"on_each_member's_sign": {"agree": 1, "disagree": 1}, "on_each_pair's_order": {"agree": 1, "disagree": 0}, "mean_difference": 0.835, "mean_absolute_difference_as_percent_of_the_mean_size": 198.8, "mean_absolute_difference_in_changes_between_members_as_percent_of_their_mean_size": 3.6}, "ωB97M-V on a cluster against r²SCAN+rVV10": {"on_each_member's_sign": {"agree": 2, "disagree": 0}, "on_each_pair's_order": {"agree": 1, "disagree": 0}, "mean_difference": -0.015, "mean_absolute_difference_as_percent_of_the_mean_size": 3.6, "mean_absolute_difference_in_changes_between_members_as_percent_of_their_mean_size": 1.2}}}]}